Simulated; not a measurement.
{"formula": "PbAmI4", "space_group": "C2/m", "property": "effective masses", "method": {"name": "r²SCAN+rVV10 without spin–orbit coupling or phonons, as the bare bands' conductivity masses, averaged over each edge's carriers at 300 K", "program": "The DFT code and BoltzTraP2 26.3.1", "known_error": "We have no test on magnets or on f bands, whose masses depend strongly on the functional."}, "notes": ["The layers lie in the bc plane.", "A carrier's mass is the harmonic mean over directions.", "The distance to the next band is the least at one k-point, among the states within 0.1 eV of the edge.", "The moments are held in their order, which a real crystal may have lost at 300 K. Another order, even of nearly the same energy, can halve or double a heavy mass.", "Values are capped at 50 mₑ. A heavier mass is only rough, and the interpolation's noise can make it far too light.", "In reality an actinide's 5f bands are much changed by spin–orbit coupling and by correlation, which are left out, so the figures for any edge that is made of them are only a rough guide.", "The remaining notes are on the crystal's structure and ground state.", "Nearly all the compounds of Am from which the hull is built are copies of like elements' compounds, so a missing competing phase is likelier than usual.", "A partly filled 5f shell has several states in r²SCAN, and a calculation can end in one that is up to 0.1 eV per atom above the lowest, with another gap and another ranking of the magnetic orders. In our tests against measurement, r²SCAN bound trivalent americium too weakly, by about 0.8 eV for each Am atom, and tetravalent by 0.4. So it can make americium divalent where it really isn't.", "The ground state's moments on americium are the spins alone, without the orbital moments that spin–orbit coupling brings. In trivalent americium, the usual kind, the orbital moment cancels the spin, so americium may really have no moment.", "r²SCAN puts the filled 5f levels of americium too high and the empty ones too low, so the real gap may be much wider than r²SCAN's, as it was by 1.5 to 2 eV in our tests of three dioxides.", "With spin–orbit coupling a gap in r²SCAN+rVV10 is usually too narrow, so it needn't be nearer the real one than the gap without.", "r²SCAN+rVV10 can choose the wrong magnetic order, or give one to a crystal that really has none."], "caution": "Some of these results are doubtful; see the notes after them.", "structure": {"cell": {"a": 16.114, "b": 4.571, "c": 7.96, "beta": 119.44}, "sites": [["Pb", "2a", 0, 0, 0], ["Am", "2d", 0, 0.5, 0.5], ["I", "4i", 0.1317, 0, 0.7973], ["I", "4i", 0.3674, 0, 0.6994]], "relaxed_in": "r²SCAN+rVV10", "starting_structure": "a guess, made by putting other elements into another crystal's structure, with its cell estimated from like compounds, by learned potentials and a fit to DFT's volumes"}, "values": {"electron_mass_mₑ": 0.51, "electron_masses_by_direction_mₑ": {"along b": 0.24, "at 13° from the normal to the ab plane": 0.8, "at 13° from a": 2.1}, "electron_mass_within_layers_mₑ": 0.4, "electron_density_of_states_mass_mₑ": 0.71, "effective_density_of_conduction_states_at_300_K_per_cm3": 1.5e+19, "distance_to_the_next_conduction_band_of_its_spin_eV": 0.04, "hole_mass_mₑ": 2.9, "hole_masses_by_direction_mₑ": {"along b": 1.0, "at 29° from [101]": 17, "at 12° from [10−1]": "over 50"}, "hole_mass_within_layers_mₑ": 2.0, "hole_density_of_states_mass_mₑ": 4.3, "effective_density_of_valence_states_at_300_K_per_cm3": 2.2e+20, "distance_to_the_next_valence_band_of_its_spin_eV": 0.02}, "ground_state": {"method": "r²SCAN+rVV10", "program": "dft", "energy_above_hull_meV_per_atom": 7, "magnetic_order": "antiferromagnetic", "kind_of_order_is_decided_in_this_method": false}, "notes_on_the_results": {"notes": ["Spin–orbit coupling, which is left out, takes much of r²SCAN+rVV10's gap, so the real masses may be far from these, and even several times lighter.", "Holes: 1.03 mₑ along b, 17.4 at 29° from [101] and over 2300 at 12° from [10−1], with a harmonic mean of 2.91. Within the layers the mass runs from 1.03 mₑ along b to 69 along c, with a harmonic mean of 2.02, or 2.01 with the heavier counted as 50. Their density-of-states mass, with all bands and valleys, is 4.29 mₑ. At the edge's own wavevector, the next band of its spin lies 0.08 eV lower. Among the states within 0.1 eV of the edge, that vertical distance falls to about 0.02 eV.", "The gap of these bands, 0.82 eV, is well under HSE06's, 1.83, so a light band's mass is probably too light.", "The magnetic cell is twice as large as the crystal's primitive cell. That folds the bands, so the next band can be the same one, brought from another wavevector.", "The remaining notes are on the crystal's structure and ground state.", "The magnetic order is undecided, since the lowest states are too close to rank with confidence."]}, "run_times": {"this_property": ["r²SCAN+rVV10 single point with band energies, 7 runs (12 atoms, 100 k-points, spin-polarised): from 49 s (bands at 1 k-point) to 5.5 min (bands at 320 k-points) on 16 vCPUs, summing to 20 min.", "BoltzTraP2, band interpolation and Boltzmann transport (12 atoms, 20 bands, 552 irreducible k-points): 21 s on 4 vCPUs (AMD EPYC).", "Together these used 5.3 vCPU-hours."]}}